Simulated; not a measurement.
{"formula": "As2S5", "space_group": "Fdd2", "property": "phonon spectrum", "method": {"name": "harmonic phonons by finite displacements in r²SCAN+rVV10", "program": "Our DFT code for the forces and phonopy 4.13 for the interpolation, with our own scripts for the force constants and sums", "known_error": "In our tests of r²SCAN, 11 of 136 crystals with a measured structure had an imaginary mode, and in 7 crystals whose lowest mode was at 20i to 73i cm⁻¹, VASP's lay within 9 cm⁻¹ of it."}, "notes": ["The LO–TO splitting is from Born charges and ε∞ found by perturbation theory in our DFT code with r²SCAN.", "The zone's boundary is listed only where a wave doubles the cell.", "A negative frequency is an imaginary one.", "Wavevectors q are in the reciprocal axes of the conventional cell. After ≡ comes the shortest equivalent one.", "The remaining notes are on the crystal's structure and ground state.", "The gap in r²SCAN+rVV10 is typically 20 to 30% too narrow, by our tests."], "caution": "Some of these results are doubtful; see the notes after them.", "values": {"has_imaginary_modes": null, "highest_frequency_cm-1": 507, "optical_frequencies_at_gamma_cm-1": [34, 44, 45, 46, 60, 60, 90, 93, 105, 110, 116, 136, 150, 156, 158, 166, 176, 193, 200, 206, 216, 231, 239, 275, 283, 285, 297, 334, 337, 343, 348, 356, 359, 386, 386, 496, 498, 506, 507], "frequencies_at_zone_boundary_cm-1": {"q = (1, 0, 0)": [-8, -8, 42, 42, 54, 54, 68, 68, 77, 77, 99, 99, 117, 117, 125, 125, 134, 134, 193, 193, 201, 201, 220, 220, 224, 224, 279, 279, 288, 288, 340, 340, 344, 344, 356, 356, 385, 385, 503, 503, 505, 505], "q = (0, 0, 1) ≡ (1, 1, 0)": [-3, -3, 32, 32, 34, 34, 70, 70, 88, 88, 96, 96, 119, 119, 127, 127, 133, 133, 192, 192, 204, 204, 217, 217, 226, 226, 278, 278, 291, 291, 335, 335, 348, 348, 353, 353, 387, 387, 504, 504, 504, 504], "q = (1/2, 1/2, 1/2)": [8, 30, 34, 38, 47, 50, 54, 61, 74, 82, 92, 100, 115, 117, 129, 131, 143, 157, 172, 195, 197, 198, 210, 221, 222, 235, 277, 281, 288, 294, 336, 338, 344, 350, 351, 358, 386, 388, 497, 504, 504, 507], "q = (0, 1, 0)": [18, 18, 32, 32, 45, 45, 62, 62, 70, 70, 92, 92, 116, 116, 142, 142, 159, 159, 173, 173, 198, 198, 216, 216, 235, 235, 278, 278, 293, 293, 338, 338, 351, 351, 364, 364, 385, 385, 497, 497, 507, 507]}, "dispersion_cm-1": {"(ζ, 0, 0)": {"ζ = 0": [0, 0, 0, 34, 44, 45, 46, 61, 61, 90, 96, 105, 110, 116, 136, 150, 156, 158, 167, 176, 193, 200, 206, 216, 235, 239, 280, 283, 285, 297, 334, 337, 344, 350, 356, 359, 386, 386, 496, 498, 506, 507], "ζ = 1/2*": [-6, 23, 31, 41, 45, 50, 59, 63, 72, 88, 91, 106, 112, 112, 127, 140, 141, 145, 179, 187, 199, 205, 209, 215, 230, 235, 279, 282, 285, 293, 336, 338, 346, 350, 351, 359, 385, 386, 498, 501, 506, 507], "ζ = 5/6*": [-11, 10, 39, 44, 53, 54, 66, 66, 78, 80, 94, 103, 116, 116, 124, 129, 134, 136, 189, 196, 197, 204, 216, 220, 224, 228, 279, 280, 286, 289, 339, 340, 343, 346, 354, 357, 385, 385, 501, 504, 504, 506], "ζ = 1": [-8, -8, 42, 42, 54, 54, 68, 68, 77, 77, 99, 99, 117, 117, 125, 125, 134, 134, 193, 193, 201, 201, 220, 220, 224, 224, 279, 279, 288, 288, 340, 340, 344, 344, 356, 356, 385, 385, 503, 503, 505, 505]}, "(0, ζ, 0)": {"ζ = 0": [0, 0, 0, 35, 44, 45, 46, 60, 62, 90, 93, 109, 110, 116, 136, 150, 156, 158, 166, 176, 193, 200, 216, 219, 231, 239, 275, 285, 285, 297, 337, 343, 348, 353, 359, 366, 386, 386, 496, 498, 506, 507], "ζ = 1/2*": [8, 16, 32, 35, 36, 45, 47, 64, 67, 81, 93, 102, 111, 118, 138, 146, 158, 159, 169, 175, 195, 200, 216, 218, 233, 238, 276, 281, 289, 296, 337, 341, 349, 352, 361, 365, 385, 386, 497, 498, 507, 507], "ζ = 1": [18, 18, 32, 32, 45, 45, 62, 62, 70, 70, 92, 92, 116, 116, 142, 142, 159, 159, 173, 173, 198, 198, 216, 216, 235, 235, 278, 278, 293, 293, 338, 338, 351, 351, 364, 364, 385, 385, 497, 497, 507, 507]}, "(0, 0, ζ)": {"ζ = 0": [0, 0, 0, 34, 44, 45, 46, 60, 61, 90, 93, 105, 110, 121, 136, 150, 156, 158, 166, 176, 193, 200, 206, 216, 231, 241, 275, 283, 292, 297, 334, 337, 343, 348, 356, 359, 386, 390, 496, 498, 506, 507], "ζ = 1/2*": [15, 16, 35, 43, 43, 47, 56, 61, 69, 91, 95, 99, 111, 114, 130, 141, 141, 146, 178, 185, 199, 207, 207, 214, 228, 234, 277, 281, 289, 295, 333, 341, 341, 349, 355, 355, 388, 388, 499, 501, 506, 507], "ζ = 5/6*": [-14, 15, 28, 36, 39, 39, 66, 70, 83, 93, 94, 98, 115, 119, 128, 130, 130, 137, 189, 196, 199, 207, 214, 221, 222, 229, 278, 279, 290, 292, 334, 337, 346, 351, 352, 354, 387, 388, 502, 503, 505, 505], "ζ = 1": [-3, -3, 32, 32, 34, 34, 70, 70, 88, 88, 96, 96, 119, 119, 127, 127, 133, 133, 192, 192, 204, 204, 217, 217, 226, 226, 278, 278, 291, 291, 335, 335, 348, 348, 353, 353, 387, 387, 504, 504, 504, 504]}}, "density_of_states": {"bin_width_cm-1": 40, "percent_of_modes": [9, 13, 12, 10, 7, 12, 3, 6, 14, 5, 0, 0, 10], "percent_imaginary": 0.2}, "mean_frequency_cm-1": null, "zero_point_energy_meV_per_atom": null, "vibrational_entropy_J_per_K_mol_atoms": null, "isochoric_heat_capacity_J_per_K_mol_atoms": null}, "structure": {"cell": {"a": 10.82, "b": 22.8, "c": 6.249}, "sites": [["As", "16b", 0.0808, 0.0623, 0], ["S", "8a", 0, 0, 0.2463], ["S", "16b", 0.0248, 0.1501, 0.1467], ["S", "16b", 0.0815, 0.4423, 0.2496]], "relaxed_in": "r²SCAN+rVV10", "starting_structure": "a calculated one from the Open Quantum Materials Database"}, "ground_state": {"method": "r²SCAN+rVV10", "program": "our DFT code", "energy_above_hull_meV_per_atom": 65, "magnetic_order": "none"}, "notes_on_the_results": {"notes": ["The force constants are from frozen waves at 5 distinct wavevectors, on a superlattice that is at least 12 Å across. One more wave was calculated, where the interpolation was imaginary. One further wave was calculated apart, and the interpolation doesn't use it.", "It isn't settled whether any mode is imaginary. The lowest calculated mode is 11i cm⁻¹ at q = (2/3, 0, 0). That mode's stiffness is within the calculation's noise of zero. It has 56% of its kinetic energy on S and 44% on As. S moves furthest.", "The optical frequencies at Γ are without the shift of the longitudinal modes, which takes none above the highest.", "The sums over the modes don't count as values, since they need every mode to be real, which is in doubt. With every imaginary mode, which is 0.2% of all, taken as a real one of the same size, the sums over the zone give a mean frequency of 217 cm⁻¹, a zero-point energy of 40.4 meV per atom, and at 298 K an entropy of 33.1 and a heat capacity of 22.1 J/(K·mol of atoms). The lowest gap in the spectrum runs from 159 to 166 cm⁻¹.", "The dispersion's lines are in the reciprocal axes of the conventional cell, and run from Γ up to the wave that doubles the primitive cell. A point with * is interpolated, which is least sure for the lowest branches, and can make a real mode imaginary. At ζ = 0 the longitudinal modes have their shift for that direction. A mode with * that lies below the lowest calculated one may be the interpolation's own error. Here the interpolation may well make the lowest modes too soft."]}, "run_times": {"this_property": ["Our DFT code, r²SCAN+rVV10 single point, 2 runs (14 atoms): 23 s (60 k-points) and 27 s (96 k-points) on 4 vCPUs (AMD EPYC).", "Our DFT code, r²SCAN+rVV10 single point, 132 runs: from 13 s (14 atoms, 96 k-points) to 77 s (70 atoms, 12 k-points) on 16 vCPUs (AMD EPYC), summing to 70 min.", "Our DFT code, r²SCAN DFPT permittivity and Born charges with their ground state (14 atoms, 48 k-points, further k-points of its own for the field's response): 19 s on 16 vCPUs (AMD EPYC).", "phonopy, phonon spectrum and thermal properties from given force constants (14 atoms): 6 s on 4 vCPUs (Intel Xeon).", "phonopy, phonon density of states from given force constants (14 atoms): 2 s on 4 vCPUs (Intel Xeon).", "phonopy, phonon dispersion from given force constants (14 atoms): 2 s on 4 vCPUs (Intel Xeon).", "Together these used 19 vCPU-hours."]}}